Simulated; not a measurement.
{"series": "Re at the interfaces of Ru (hcp)", "what_changes": "the other material or the faces that meet", "about": "These values are gathered from the members' own records, and the series may have further members that aren't given here. A pair of members is compared in the methods that have both. The methods disagree on it if two put it in opposite orders, each by more than any stated margin, and it's otherwise too close to tell if one is within that margin. Signs are counted likewise. A percentage is null where the mean size is within the margin. Agreement between methods doesn't show that they're right.", "quantities": [{"quantity": "segregation energy, in eV: the guest's lowest form at the interface less its lowest in the bulk, so negative where it's bound", "methods_and_checks": ["r²SCAN relaxations, from a learned potential's search, with the other methods as single points on those structures, scaled to their own lattices. They're at 0 K, with one guest in a small periodic cell. In our tests on 6 cases at interfaces, twice the area moved the lowest segregation energy by 0.04 eV on average (8% of the mean size, and at most 0.11 eV), and the change in the work of separation by 0.07 eV on average (8% of the mean size, and at most 0.18 eV). Harder searches on other potentials found a form over 0.05 eV lower, in the bulk or at the interface, in none of 20 random cases, and on the faces in 4 of 20. None of those tests had a compound wire or SiO2. Too few measurements could be compared to pass or fail our segregation energies at interfaces. Against the only one, a loosely measured enthalpy at Al's interface with Al₂O₃, r²SCAN bound the guest too weakly, by 57% of the measured size."], "members": [{"member": "coincidence interface of Ru(0001) with O-terminated α-quartz SiO2(0001)", "r²SCAN": -0.3, "PBEsol": -0.31, "RPBE": -0.28}, {"member": "coincidence interface of Ru(0001) with Ti-terminated TiN(111)", "r²SCAN": -0.06, "PBEsol": -0.06, "RPBE": -0.05}, {"member": "coincidence interface of Ru(0001) with bcc Ta(110)", "r²SCAN": -0.05, "PBEsol": -0.06, "RPBE": -0.05}], "agreement": {"margin": 0.05, "all methods": {"on_each_member's_sign": {"agree": 1, "disagree": 0, "too_close_to_tell": 2}, "on_each_pair's_order": {"agree": 2, "disagree": 0, "too_close_to_tell": 1}}, "PBEsol against r²SCAN": {"on_each_member's_sign": {"agree": 2, "disagree": 0, "too_close_to_tell": 1}, "on_each_pair's_order": {"agree": 2, "disagree": 0, "too_close_to_tell": 1}, "mean_difference": -0.00667, "mean_absolute_difference_as_percent_of_the_mean_size": 4.9, "mean_absolute_difference_in_changes_between_members_as_percent_of_their_mean_size": 4.0}, "RPBE against r²SCAN": {"on_each_member's_sign": {"agree": 1, "disagree": 0, "too_close_to_tell": 2}, "on_each_pair's_order": {"agree": 2, "disagree": 0, "too_close_to_tell": 1}, "mean_difference": 0.01, "mean_absolute_difference_as_percent_of_the_mean_size": 7.3, "mean_absolute_difference_in_changes_between_members_as_percent_of_their_mean_size": 8.0}}}]}